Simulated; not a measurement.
{"formula": "BaSn2Te3", "space_group": "P-3m1", "property": "band gap under pressure", "method": {"name": "r²SCAN+rVV10, from cells of slightly less and more volume with the shape and atoms relaxed, at 0 K", "program": "dft", "known_error": "In our tests of r²SCAN on nine mostly stiff crystals without moments, the gap's dE/d ln V was on average 1.0 eV from the measured one and its dE/dP 7 meV per GPa, though a soft crystal's error per GPa can be many times that."}, "notes": ["The slopes leave out spin–orbit coupling, which can change them.", "The remaining notes are on the crystal's structure and ground state.", "Without spin–orbit coupling, a narrow gap in r²SCAN+rVV10 of a compound of Sb, Te, Hg or Tl can be too wide as well as too narrow.", "With spin–orbit coupling a gap in r²SCAN+rVV10 is usually too narrow, so it needn't be nearer the real one than the gap without."], "values": {"gap_slope_with_pressure_meV_per_GPa": -40.0, "gap_slope_with_log_volume_eV": 1.62, "least_direct_gap_slope_with_log_volume_eV": 1.62, "hydrostatic_bulk_modulus_GPa": 40.4}, "structure": {"cell": {"a": 4.63, "c": 11.501}, "sites": [["Ba", "1a", 0, 0, 0], ["Sn", "2d", "1/3", "2/3", 0.3456], ["Te", "1b", 0, 0, 0.5], ["Te", "2d", "1/3", "2/3", 0.8107]], "relaxed_in": "r²SCAN+rVV10", "starting_structure": "a calculated one from the Open Quantum Materials Database"}, "ground_state": {"method": "r²SCAN+rVV10", "program": "dft", "energy_above_hull_meV_per_atom": 62, "band_gap_eV": 0.91, "band_gap_with_spin_orbit_eV": 0.73, "magnetic_order": "none"}, "notes_on_the_results": {"notes": ["With 2% less and more volume (steps of 0.02 in ln V), and the shape and atoms relaxed, the pressure changes by +0.84 and −0.77 GPa, which is a bulk modulus of 40.4 GPa. Each 1% of volume changes a by 0.38% and c by 0.24%.", "The r²SCAN+rVV10 gap changes by −34 meV when squeezed and by +31 meV when stretched, so dE/d ln V is 1.62 eV and dE/dP is −40.0 meV per GPa.", "The gap stays direct, so the least direct gap has nearly the same slope."]}, "run_times": {"this_property": ["r²SCAN+rVV10 relaxation in a fixed cell, 5 runs (6 atoms, 243 k-points): from 5 s (1 step) to 8 s (3 steps) on 16 vCPUs (AMD EPYC), summing to 33 s.", "r²SCAN+rVV10 single point with band energies, 3 runs (6 atoms, 144 k-points, bands at 33 k-points): 10 to 12 s each on 4 vCPUs (AMD EPYC), summing to 33 s.", "Together these used 11 vCPU-minutes."]}}